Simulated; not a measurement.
{"formula": "PbWO4", "space_group": "P2_1/c", "property": "orbital make-up of the electronic states", "method": {"name": "r²SCAN, with Löwdin's projections of the states", "program": "our DFT code", "known_error": "In our tests on 61 crystals, our DFT code and VASP agreed within 0.05 eV on a centre and 1 point on a share nine times in ten, but another choice of orbitals often changes a share by 10 to 60% of itself, and typically moves a centre by 0.1 eV, or by 0.3 for an early metal's d and 0.7 for a metal's p."}, "notes": ["Our DFT code projects the states on free atoms' orbitals, made orthogonal by Löwdin's method, and our own script averages over energy, so counts and shares are approximate.", "A shell's centre is the mean energy of the middle 80% of its filled states, over all its element's atoms, and its marks are the means around their 10% and 90% points. Its count includes its share of the bonds, so a formally empty shell has one too.", "What a shell has below the lowest energy that is counted, as in the 2s bands of N, O and F, is left out, so its count can be short.", "Energies are from the valence-band top, and states are counted down to −12 eV, or −17 for Pb 6s. A shell may have gaps between its marks, so its centre is a mean and needn't be a level. Weight in a distant band can pull a mark far out, and the centre too.", "The shares of the highest filled and the lowest empty state are means over any states that are degenerate with them. Those within 0.3 eV can differ, since a flatter band nearby can outweigh that state.", "The rest of the states lies in shells that aren't named, such as most elements' outer s, or in no orbital, as between the atoms. Most metals' empty p shells aren't projected on, so their neighbours' counts and shares take in part of that weight.", "These states are calculated without spin–orbit coupling, which would split Pb 6p and W 5d.", "The remaining notes are on the crystal's structure and ground state.", "In a wide-gap oxide of Ti, V, Nb, Ta, Mo or W, the gap in r²SCAN is typically 0 to 15% below the measured edge of absorption, by our tests.", "With spin–orbit coupling a gap in r²SCAN is usually too narrow, so it needn't be nearer the real one than the gap without."], "structure": {"cell": {"a": 5.628, "b": 4.973, "c": 13.663, "beta": 107.93}, "sites": [["Pb", "4e", 0.1742, 0.1951, 0.1507], ["W", "4e", 0.3835, 0.2486, 0.4229], ["O", "4e", 0.0889, 0.1135, 0.353], ["O", "4e", 0.2722, 0.5416, 0.4829], ["O", "4e", 0.396, 0.0566, 0.5621], ["O", "4e", 0.4556, 0.1083, 0.814]], "relaxed_in": "r²SCAN", "starting_structure": "a measured one from the Crystallography Open Database"}, "values": {"filled_shells": {"Pb 6s": {"electrons_per_atom": 1.9, "centre_eV": -5.28, "lower_mark_eV": -7.6, "upper_mark_eV": -0.7}, "Pb 6p": {"electrons_per_atom": 0.8, "centre_eV": -3.58, "lower_mark_eV": -5.6, "upper_mark_eV": -1.3}, "W 5d": {"electrons_per_atom": 3.1, "centre_eV": -4.58, "lower_mark_eV": -6.1, "upper_mark_eV": -2.7}, "O 2p": {"electrons_per_atom": 4.8, "centre_eV": -2.95, "lower_mark_eV": -5.6, "upper_mark_eV": -1.2}}, "shares_within_0.3_eV_of_the_valence_band_top_percent": {"O 2p": 70, "Pb 6s": 21, "Pb 6p": 4, "W 5d": 3, "the rest": 2}, "shares_within_0.3_eV_of_the_conduction_band_bottom_percent": {"W 5d": 63, "O 2p": 20, "Pb 6p": 13, "the rest": 3}, "shares_of_the_highest_filled_state_percent": {"O 2p": 70, "Pb 6s": 21, "Pb 6p": 4, "W 5d": 3, "the rest": 2}, "shares_of_the_lowest_empty_state_percent": {"W 5d": 62, "O 2p": 18, "Pb 6p": 15, "the rest": 4}}, "ground_state": {"method": "r²SCAN", "program": "our DFT code", "energy_above_hull_meV_per_atom": 0, "magnetic_order": "none"}, "run_times": {"this_property": ["Our DFT code, r²SCAN single point with density of states (24 atoms, 75 k-points, 550-point k-mesh for the density of states): 44 s on 16 vCPUs (AMD EPYC)."]}}